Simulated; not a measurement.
{"formula": "PdTe", "space_group": "Fm-3m", "property": "plasma frequency and Fermi velocity", "method": {"name": "r²SCAN", "program": "The DFT code and BoltzTraP2 26.3.1", "known_error": "In our tests on 28 metals, its plasma frequencies missed the measured ones by 13% in the median and were mostly too high, most of all in the magnets Fe and FeSn, at 1.7 and 2.6 times the measured."}, "notes": ["BoltzTraP2 interpolated the bands from 165 irreducible k-points. The sums over the Fermi surface are at 300 K, without spin–orbit coupling. The plasma frequency is Drude's, unscreened. All electrons are taken to have one mean free path λ, which isn't calculated. Correlations that make electrons heavier are left out."], "structure": {"cell": {"a": 5.569}, "sites": [["Pd", "4a", 0, 0, 0], ["Te", "4b", 0.5, 0.5, 0.5]], "relaxed_in": "r²SCAN", "starting_structure": "a calculated one from the Open Quantum Materials Database"}, "values": {"plasma_frequency_eV": 8.59, "rms_fermi_velocity_1e5_m_per_s": 10.4, "resistivity_times_mean_free_path_1e-16_ohm_m2": 7.01}, "ground_state": {"method": "r²SCAN", "program": "dft", "energy_above_hull_meV_per_atom": 87, "magnetic_order": "none"}, "notes_on_the_results": {"notes": ["On their own k-mesh, these sums have 0.56 states per eV and atom at the Fermi level.", "The remaining notes are on the crystal's structure and ground state.", "Another structure of this formula, a measured one (COD 1538227) in space group P6_3/mmc, lies 64 meV per atom below the crystal."]}, "run_times": {"this_property": ["r²SCAN single point with band energies, 3 runs (2 atoms, 1,024 k-points): from 7 s (bands at 72 k-points) to 14 s (bands at 320 k-points) on 4 vCPUs (Intel Xeon), summing to 29 s.", "BoltzTraP2, band interpolation and Boltzmann transport, 2 runs (2 atoms, 3 bands): 11 s (165 irreducible k-points) and 12 s (72 irreducible k-points) on 4 vCPUs (AMD EPYC).", "Together these used 3.5 vCPU-minutes."]}}